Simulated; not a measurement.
{"formula": "C12H18Cl2N2PdS", "space_group": "P-1", "property": "band gap", "method": {"name": "HSE06, without phonons or spin–orbit coupling, but for the values that name the coupling", "program": "dft", "known_error": ""}, "notes": ["If this gap lies between the filled and the empty d levels of Pd, excitations within that shell can absorb light far below it.", "Coordinates of k are in the reciprocal axes of the conventional cell."], "values": {"band_gap_eV": 3.52, "gap_type": "indirect", "valence_top_at": "zone-boundary point k = (0.5, 0, 0)", "conduction_bottom_at": "zone-boundary point k = (0, 0.5, −0.5)", "least_direct_gap_eV": 3.61, "least_direct_gap_at": "zone-boundary point k = (0, 0, 0.5)", "band_gap_with_spin_orbit_eV": 3.49}, "structure": {"cell": {"a": 7.924, "b": 8.323, "c": 11.28, "alpha": 93.62, "beta": 101.94, "gamma": 100.07}, "sites": [["N", "2i", 0.2322, 0.3748, 0.1833], ["N", "2i", 0.2643, 0.0118, 0.4085], ["H", "2i", 0.0937, 0.2467, 0.7576], ["H", "2i", 0.0929, 0.352, 0.5555], ["H", "2i", 0.1191, 0.58, 0.1476], ["H", "2i", 0.1478, 0.7817, 0.6241], ["H", "2i", 0.1581, 0.4741, 0.018], ["H", "2i", 0.2028, 0.4947, 0.3426], ["H", "2i", 0.2942, 0.2559, 0.0337], ["H", "2i", 0.3109, 0.3267, 0.3657], ["H", "2i", 0.3708, 0.0142, 0.5914], ["H", "2i", 0.3607, 0.7428, 0.0758], ["H", "2i", 0.3869, 0.7742, 0.2964], ["H", "2i", 0.4016, 0.2272, 0.7289], ["H", "2i", 0.4172, 0.138, 0.2843], ["H", "2i", 0.4184, 0.5118, 0.6798], ["H", "2i", 0.435, 0.0508, 0.1402], ["H", "2i", 0.4822, 0.3517, 0.1453], ["H", "2i", 0.4794, 0.5842, 0.0859], ["H", "2i", 0.4848, 0.4023, 0.565], ["Pd", "2i", 0.0095, 0.7879, 0.8359], ["C", "2i", 0.0047, 0.8088, 0.3225], ["C", "2i", 0.0067, 0.7512, 0.4355], ["C", "2i", 0.1395, 0.8243, 0.5346], ["C", "2i", 0.1374, 0.9389, 0.3153], ["C", "2i", 0.2137, 0.5197, 0.1132], ["C", "2i", 0.2647, 0.9542, 0.5166], ["C", "2i", 0.3025, 0.4338, 0.3152], ["C", "2i", 0.3491, 0.2799, 0.1316], ["C", "2i", 0.36, 0.1214, 0.1867], ["C", "2i", 0.3873, 0.6396, 0.1275], ["C", "2i", 0.4683, 0.6969, 0.2616], ["C", "2i", 0.4788, 0.5526, 0.3383], ["S", "2i", 0.1386, 1.0035, 0.1655], ["Cl", "2i", 0.1664, 0.5809, 0.8048], ["Cl", "2i", 0.2631, 0.986, 0.8701]], "relaxed_in": "r²SCAN+rVV10", "starting_structure": "a measured one from the Crystallography Open Database"}, "ground_state": {"method": "r²SCAN+rVV10", "program": "dft", "energy_above_hull_meV_per_atom": 198, "band_gap_eV": 2.32, "magnetic_order": "none"}, "notes_on_the_results": {"notes": ["The gap with spin–orbit coupling is HSE06's, less the 0.03 eV that the coupling takes from the gap in r²SCAN on this structure."]}, "run_times": {"this_property": ["HSE06 single point with band energies (72 atoms, 12 k-points, bands at 6 k-points): 48 s on 32 vCPUs (Intel Xeon).", "r²SCAN single point, 2 runs (72 atoms): 11 s (18 k-points) and 15 s (72 k-points) on 16 vCPUs.", "r²SCAN single point with band energies, 3 runs (72 atoms, 18 k-points): from 12 s (bands at 36 k-points) to 29 s (bands at 66 k-points) on 16 vCPUs, summing to 53 s.", "r²SCAN+SOC single point with band energies (72 atoms, 18 k-points, with a search for the band edges over many further k-points): 48 s on 16 vCPUs (Intel Xeon).", "Together these used 59 vCPU-minutes.", "Of these, the runs added for a study of the band edges with spin–orbit coupling (methods run: r²SCAN, r²SCAN+SOC) used 34 vCPU-minutes.", "A calculation may also rest on runs that weren't added for it."]}}